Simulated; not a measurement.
{"molecule": "Hf(OtBu)2", "what": "The cross section and rate for the ionisation of bis(tert-butoxo)hafnium by electrons, with its polarisability, in the gas", "formula": "C8H18HfO2", "ligands": {"OtBu": "tert-butoxo"}, "about": "Each species is calculated as one molecule in vacuum, in its lowest form found. Molecules are chosen to fill series, and some have never been made.", "series": ["The ions of M(OtBu)2, in the gas", "The ions of HfX2, in the gas", "The ions of Hf(OtBu)ₙ, in the gas"], "method": {"structure": "The lowest form found of the neutral, a singlet, from starts that the learned potential OrbMol-v2 proposed. It was relaxed in ωB97X-D3(BJ), in PySCF.", "cross_section": "The binary-encounter-Bethe (BEB) model of Kim and Rudd (Phys. Rev. A 50, 3954), a formula with no fitted constant, on the binding and kinetic energies of Hartree–Fock orbitals from PySCF 2.15.1. Those are in def2-TZVP. The level with the largest share (100%) of the orbital that ωB97X-D3(BJ)'s ion lacks is moved to ωB97M-V's vertical ionisation energy, as is any that lies above that, and the others keep Hartree–Fock's energies, which are often too deep. The rates depend strongly on those levels, so they're rougher than the peak. It's the total over all the ions that a collision gives, but leaves out excitation followed by autoionisation. Orbitals of like energies are listed together. Atoms beyond Ne have that basis uncontracted, and SBKJC core potentials, after Huo and Kim (Chem. Phys. Lett. 319, 576). Ionisation from those cores is left out.", "on_G₀W₀'s_levels": "The same sum, on ωB97X-D3(BJ)'s orbitals in that basis, with their binding energies from PySCF's G₀W₀ (density-fitted, by analytic continuation), and with no level moved. Each estimates a band of the photoelectron spectrum, without spin–orbit coupling, though beyond about 20 eV a real band often breaks up into satellites. Levels that DFT puts deeper than 40 eV only keep DFT's energies, and are marked so. A level's make-up is Löwdin's, in the free atoms' orbitals.", "dipole_and_polarisability": "ωB97M-V without its VV10 term, in PySCF, with all electrons in x2c-TZVPPall and diffuse functions. The polarisability is the electronic part alone, from the dipole in small static fields."}, "checks_against_measurements": ["On 1 measured peak cross section of a transition metal's compound, BEB on Hartree–Fock's levels is off by 0.30 Å² (2.0%), but that is too few to judge. BEB on G₀W₀'s levels is off by 9.7%.", "The rates, and the cross sections away from the peak, aren't checked.", "On 23 measured first photoelectron bands of transition metals' compounds (mostly closed shells), G₀W₀ is off by a mean of 0.25 eV (2.6%) and at most 0.7 eV, which passes the limit of 5% that was set beforehand. Their deeper levels aren't checked.", "On 16 measured polarisabilities (of hydrides, halides, three metallocenes and OsO4), ωB97M-V is off by a mean of 0.31 Å³ (3.6%), which passes the limit of 6% that was set beforehand, as do its trends. It had no case like this one, so this counts as unchecked."], "vertical_ionisation_energy_eV": {"ωB97M-V": 6.43, "PBE0-D3(BJ)": 6.14, "r²SCAN-D4": 5.97, "B2GP-PLYP-D3(BJ)": 6.23}, "Hartree–Fock_orbitals_[binding_eV,kinetic_eV,electrons]": [[6.2, 15.5, 2, "moved to the ionisation energy"], [11.7, 49.4, 4], [12.0, 45.9, 4], [13.7, 37.0, 8], [14.0, 28.5, 4], [14.1, 41.8, 2], [14.6, 36.3, 2], [15.1, 29.7, 8], [16.9, 31.4, 8], [17.2, 35.9, 2], [17.6, 35.5, 2], [20.4, 44.7, 2], [21.0, 44.8, 2], [25.5, 34.9, 8], [28.7, 42.7, 4], [35.3, 67.9, 2], [36.0, 68.7, 2], [44.9, 43.8, 4], [45.8, 43.3, 2], [81.8, 33.2, 2], [305.7, 435.9, 16], [558.9, 794.4, 4]], "BEB_cross_section_Å²": {"8 eV": 0.929, "10 eV": 1.99, "12 eV": 2.83, "15 eV": 4.99, "20 eV": 10.8, "30 eV": 19.5, "50 eV": 26.7, "70 eV": 28.4, "100 eV": 27.7, "200 eV": 22.1, "500 eV": 13.1, "1000 eV": 7.95}, "its_peak": {"eV": 75, "Å²": 28.4}, "BEB_rate_coefficient_for_Maxwellian_electrons_m³_per_s": {"kT = 2 eV": {"value": 2.3e-15, "with_the_methods'_highest_and_lowest_ionisation_energies": [2.3e-15, 3.1e-15]}, "kT = 3 eV": {"value": 1e-14, "with_the_methods'_highest_and_lowest_ionisation_energies": [1e-14, 1.3e-14]}, "kT = 5 eV": {"value": 4.7e-14, "with_the_methods'_highest_and_lowest_ionisation_energies": [4.7e-14, 5.3e-14]}, "kT = 10 eV": {"value": 2.1e-13, "with_the_methods'_highest_and_lowest_ionisation_energies": [2.1e-13, 2.2e-13]}}, "on_G₀W₀'s_levels": {"G₀W₀_levels_[binding_eV,kinetic_eV,electrons,make-up]": [[6.3, 17.0, 2, "69% Hf 6s, 26% Hf 5d"], [10.4, 53.4, 4, "57% O 2p, 29% C 2p"], [10.7, 49.4, 4, "42% O 2p, 38% C 2p"], [12.6, 36.8, 8, "51% C 2p, 29% H 1s"], [13.1, 44.2, 2, "42% C 2p, 28% O 2p"], [13.2, 29.2, 4, "57% C 2p, 41% H 1s"], [13.6, 37.6, 2, "47% C 2p, 28% H 1s"], [14.1, 29.4, 8, "56% C 2p, 32% H 1s"], [15.5, 30.5, 8, "62% C 2p, 22% H 1s"], [15.8, 36.4, 2, "51% C 2p"], [16.2, 35.5, 2, "54% C 2p"], [18.2, 46.2, 2, "26% C 2p, 23% C 2s"], [18.7, 46.6, 2, "29% O 2p, 20% C 2s"], [22.5, 35.7, 8, "47% C 2s, 32% H 1s"], [24.8, 44.7, 4, "50% C 2s"], [30.0, 67.7, 4, "56% O 2s"], [41.1, 43.5, 6, "97% Hf 5p", "DFT's"], [73.3, 33.7, 2, "98% Hf 5s", "DFT's"], [279.8, 435.5, 16, "99% C 1s", "DFT's"], [522.7, 793.8, 4, "100% O 1s", "DFT's"]], "BEB_cross_section_Å²": {"8 eV": 1.04, "10 eV": 2.1, "12 eV": 3.4, "15 eV": 6.59, "20 eV": 13.6, "30 eV": 23.4, "50 eV": 31.1, "70 eV": 32.6, "100 eV": 31.5, "200 eV": 24.9, "500 eV": 14.6, "1000 eV": 8.84}, "its_peak": {"eV": 72, "Å²": 32.6}, "BEB_rate_coefficient_for_Maxwellian_electrons_m³_per_s": {"kT = 2 eV": 2.7e-15, "kT = 3 eV": 1.2e-14, "kT = 5 eV": 5.7e-14, "kT = 10 eV": 2.5e-13}, "agreement": "Its first level, at 6.26 eV, is 3% below ωB97M-V's vertical ionisation energy. Its peak is 15% above that on Hartree–Fock's levels, and its rate at kT = 3 eV is 21% above theirs."}, "in_ωB97M-V": {"dipole_moment_D": 1.95, "mean_polarisability_Å³": 27.1}, "atoms_in_ωB97X-D3(BJ)_Å": "Hf 0.000 0.000 0.000; C 1.358 -3.638 -0.193; C 0.022 -3.185 -0.784; C -1.151 -3.772 0.003; C -0.074 -3.555 -2.266; O -0.047 -1.770 -0.689; H 1.465 -4.732 -0.255; H 1.426 -3.341 0.866; H 2.193 -3.172 -0.738; H -2.105 -3.402 -0.403; H -1.150 -4.872 -0.051; H -1.086 -3.475 1.062; H -1.023 -3.190 -2.687; H -0.027 -4.647 -2.401; H 0.754 -3.095 -2.826; C 0.225 -0.164 3.806; C 0.568 1.111 3.032; C 2.051 1.455 3.177; C -0.312 2.278 3.485; O 0.305 0.880 1.656; H 0.408 -0.032 4.884; H 0.842 -1.004 3.449; H -0.835 -0.424 3.661; H 2.293 2.348 2.580; H 2.673 0.620 2.818; H 2.306 1.656 4.229; H -0.083 3.177 2.893; H -0.143 2.505 4.550; H -1.375 2.030 3.343", "run_times": ["ωB97X-D3(BJ) relaxations of a neutral species, with its vibrations, and its single points in four functionals and with spin–orbit coupling, and its ions at that structure, its Hartree–Fock orbitals and its dipole in small fields, in PySCF (29 atoms): 3,694 s on 16 vCPUs (AMD EPYC).", "ωB97X-D3(BJ) single points of a neutral and its cation, with the neutral's Hartree–Fock orbitals and G0W0 levels, in PySCF (29 atoms): 294 s on 16 vCPUs (AMD EPYC)."]}